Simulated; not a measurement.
{"formula": "Pd7SnGe2", "space_group": "I4/mmm", "property": "Mössbauer parameters", "of": {"nucleus": "119Sn"}, "method": {"name": "r²SCAN", "program": "dft", "known_error": "In our tests its isomer shifts missed 27 measured ones by 0.12 mm/s on average, and its splittings were typically a quarter off, and too large for tin(II)."}, "notes": ["The parameters are for atoms at rest. Velocities are for the γ ray of 23.87 keV. The splitting has the sign of eQVzz, for the excited level's tabulated quadrupole moment Q of −132 mb (Stone, IAEA, INDC(NDS)-0833, 2021).", "The isomer shift is against CaSnO₃ or SnO₂, from the density at the nucleus by a straight line that is fitted to the measured shifts of 27 sites. How well it ranks similar crystals hasn't been tested.", "Spin–orbit coupling is left out, which can move the gradients at and beside Sn. In our tests it moved some heavy elements' by next to nothing, and Bi's in Bi₂Se₃ by over half."], "values": {"sites": {"Sn": {"isomer_shift_mm_per_s": 1.55, "quadrupole_splitting_mm_per_s": 0.21, "Vzz_1e21_V_per_m2": -2.55, "asymmetry": 0, "Vzz_axis": "along c"}}}, "structure": {"cell": {"a": 4.028, "c": 19.969}, "sites": [["Pd", "2a", 0, 0, 0], ["Pd", "4d", 0, 0.5, 0.25], ["Pd", "8g", 0, 0.5, 0.1008], ["Sn", "2b", 0, 0, 0.5], ["Ge", "4e", 0, 0, 0.1737]], "relaxed_in": "r²SCAN", "starting_structure": "a calculated one from the Alexandria database"}, "ground_state": {"method": "r²SCAN", "program": "dft", "energy_above_hull_meV_per_atom": 30, "magnetic_order": "none"}, "notes_on_the_results": {"notes": ["By Löwdin's projections, Sn's valence shell holds 1.39 s and 2.64 p electrons, of which the p orbital along the axis of Vzz holds 0.92 electrons, and the two across it 0.86 each on average. These counts move charge from anions to cations, so they compare only between sites with like neighbours, and to about 0.03 electron. In our tests an imbalance of under 0.2 electron followed the gradient poorly. In a few test crystals an s electron was worth about +3.6 mm/s of shift, and a p electron −0.4."]}, "run_times": {"this_property": ["r²SCAN single point with electric field gradients (10 atoms, 2,700 k-points): 16 s on 16 vCPUs (AMD EPYC).", "r²SCAN single point with electric field gradients (10 atoms, 1,152 k-points): 29 s on 4 vCPUs (AMD EPYC).", "r²SCAN single point (10 atoms, 576 k-points): 24 s on 4 vCPUs (AMD EPYC).", "Together these used 7.8 vCPU-minutes."]}}